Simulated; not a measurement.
{"property": "binding energies and charge levels of a defect pair", "host": "SiGe, ordered as zinc blende (the real alloy is random)", "formula": "SiGe", "space_group": "F-43m", "defect": "Sn on a site of Ge next to an interstitial F", "symbol": "Sn_Ge–F_i", "method": "The defects' values and the gaps are calculated by DFT, and not measured. The main ones are the hybrid HSE06's, with r²SCAN's beside them where those were obtained. The program is the DFT code, a plane-wave PAW code, at 420 eV, with one mean-value k-point in each supercell. In every functional the cell is held at r²SCAN's lattice, and the host's sites and the distances between them are r²SCAN's. At each charge r²SCAN relaxed many starts in the small cell (sites, bonds made or broken, spins and random moves), and the best of those in the main cell. HSE06 then relaxed the best few at the charges that might be stable, with further starts where a carrier might settle on one atom. In the main cell the lowest states' energies add r²SCAN's change from that k-point to a 2×2×2 mesh. Charged cells have Kumagai and Oba's correction (Phys. Rev. B 89, 195205), by our own code, with the static permittivity. Band edges are the perfect crystal's in the same functional, a hybrid's from a coarse mesh plus r²SCAN's change to a fine one, and they aren't shifted to the measured gap. As a check of the size, r²SCAN's lowest structures were relaxed again in the large cell. There is no spin–orbit coupling, dispersion term or vibrational energy. Each run's spin is collinear and fixed. Open shells with no net spin were tried only on dangling bonds in a covalent crystal, or where some moments had turned over by themselves. Holes on separate anions were mostly tried only with parallel spins, so their net spin is undecided.", "known_error": "Against 60 measured levels of pairs, most of them in Si and none a deep one in an oxide, this method's HSE06 missed by 0.09 eV on average and by at most 0.42, so close levels or spins may be in the wrong order, and 14 of the 60 came out metastable or at or beyond a band's edge. Against 18 measured binding energies HSE06 missed by 0.21 eV on average and by at most 0.74, nearly always binding too strongly. Other functionals' values weren't checked against measurements. Levels in wide-gap oxides and nitrides are probably less sure, since they move with the share of exact exchange. The large cell moved about 95% of r²SCAN's levels and bindings by 0.09 eV or less, though it tends to move a layered host's further. Searching 61 defects again, with three times the random moves, found a lower state in HSE06 for 5 of them, by 0.2 to 0.5 eV, and at 7 of 183 stable charges.", "definitions": "The two parts are nearest neighbours of their kinds of site, and an interstitial lies beside its partner or on an atom beside it. A binding energy is the separate parts' energy less the pair's, so it's positive where they attract. At a fixed charge the parts share it in the cheapest way that their counted states allow, which may leave a hole (h⁺) or an electron (e⁻) to the crystal. At a given Fermi level each has its own stable charge, and electrons come and go at that level. A neutral defect is the lowest of its neutral state and its charged ones with their carriers given to the crystal, at the band's edge or self-trapped. Each charge has the lowest sites, shape and spin that were found for it, so a level may join states on unlike sites. Levels are thermodynamic. Stable charges, structures and unlabelled values are HSE06's. A level at or just beyond an edge is of a localised state, and may lie inside the real gap, above all where HSE06's is too narrow. Another functional's values are for the same charges, from its own valence band, and may lie outside its own gap. They're left out where no such state was obtained in it, or its lowest isn't counted. A state isn't counted if a carrier has over 30% of its weight spread on the far half of the atoms, so shallow, hydrogen-like levels are missing, and such a donor or acceptor shows as charged across the gap. Nor is one in which the host breaks down at an extreme charge, by joining its anions with more holes than the parts bring or by further atoms leaving their sites, though most that have a milder charge's shape do count, as do most pairs with v_O at +2. Such states weren't searched in full. A state's energy is its cell's less the perfect cell's, with its electrons exchanged at the valence band's top and no reservoir for its atoms. Its nearest atoms are in Å from its middle. An atom's moment is the spin in its share of the cell, which can be a neighbour's dangling bond's. A small v is a vacancy.", "notes_with_values_in_HSE06_unless_they_name_another_method": ["Some of these results are doubtful; see the notes after them."], "band_gap_eV": {"HSE06": 1.1, "r2SCAN": 0.77}, "binding_energies": {"at_fixed_charge": [{"reaction": "Sn_Ge(0) + F_i(+1) → Sn_Ge–F_i(+1)", "binding_eV": {"HSE06": 0.06, "r2SCAN": 0.1, "r2SCAN_in_the_large_cell": 0.1}}, {"reaction": "Sn_Ge(0) + F_i(-1) → Sn_Ge–F_i(-1)", "binding_eV": {"HSE06": 0.04, "r2SCAN": 0.05, "r2SCAN_in_the_large_cell": 0.05}}], "by_fermi_level_in_HSE06": [{"fermi_level": "the valence band's top", "reaction": "Sn_Ge(0) + F_i(+1) → Sn_Ge–F_i(+1)", "binding_eV": {"HSE06": 0.06}}, {"fermi_level": "mid-gap", "reaction": "Sn_Ge(0) + F_i(-1) → Sn_Ge–F_i(-1)", "binding_eV": {"HSE06": 0.04}}, {"fermi_level": "the conduction band's bottom", "reaction": "Sn_Ge(0) + F_i(-1) → Sn_Ge–F_i(-1)", "binding_eV": {"HSE06": 0.04}}], "between_neutral_defects_in_HSE06": {"binding_eV": {"HSE06": 0.16}, "with_their_carriers_in_the_crystal": ["F_i(-1)"]}}, "stable_charges_in_HSE06": [1, -1], "charge_transition_levels": [{"transition": "(+1/-1)", "above_valence_band_eV": {"HSE06": 0.38, "r2SCAN": 0.17, "r2SCAN_in_the_large_cell": 0.17}, "below_conduction_band_in_HSE06_eV": 0.71}], "levels_of_metastable_charges_between": [{"transition": "(+1/0)", "above_valence_band_eV": {"HSE06": 0.65, "r2SCAN": 0.3}, "below_conduction_band_in_HSE06_eV": 0.45}, {"transition": "(0/-1)", "above_valence_band_eV": {"HSE06": 0.12, "r2SCAN": 0.03}, "below_conduction_band_in_HSE06_eV": 0.98}], "parts_alone": {"Sn_Ge": {"stable_charges_in_HSE06": [0], "charge_transition_levels": []}, "F_i": {"stable_charges_in_HSE06": [1, -1], "charge_transition_levels": [{"transition": "(+1/-1)", "above_valence_band_eV": {"HSE06": 0.37, "r2SCAN": 0.14, "r2SCAN_in_the_large_cell": 0.15}, "below_conduction_band_in_HSE06_eV": 0.72}], "levels_of_metastable_charges_between": [{"transition": "(+1/0)", "above_valence_band_eV": {"HSE06": 0.83}, "below_conduction_band_in_HSE06_eV": 0.26}]}}, "states": [{"method": "HSE06, with r²SCAN's change to the finer mesh in its energy", "charge": 1, "stable_for_fermi_levels_eV": [0.0, 0.38], "net_spin_μB": 0, "structure": "One Sn lies 0.79 Å from a 4-fold site of Ge, with 1 F at 2.12 Å and 3 Si at 2.50 to 2.52 Å. One F lies between the sites, with 1 Si at 1.67 Å and 1 Sn at 2.12 Å. Those two atoms are 2.12 Å apart.", "energy_eV": {"HSE06": -2539.305}, "of_which_Kumagai_Oba_correction_eV": 0.138, "nearest_atoms": ["Sn -0.50 -0.57 -0.74", "F 0.50 0.57 0.74", "Si 1.62 1.57 1.46", "Si 1.47 -1.67 -1.83", "Si -1.62 1.39 -1.84", "Si -1.63 -1.71 1.19", "Ge -0.03 2.80 2.64", "Ge 2.84 -0.11 2.61", "Ge 2.77 2.71 -0.27"], "next_state_found": {"method": "HSE06, with r²SCAN's change to the finer mesh in its energy", "higher_by_eV": {"HSE06": 0.15}, "net_spin_μB": 0, "structure": "One F lies between the sites, with 1 Si at 1.69 Å and 1 Ge at 1.98 Å. One Sn lies on a 4-fold site of Ge, with 4 Si at 2.52 to 2.54 Å. Those two atoms are 3.44 Å apart. Of the host's other atoms, these have drawn apart: Si–Ge from 2.40 to 3.59 Å."}}, {"method": "HSE06", "charge": 0, "stable_for_fermi_levels_eV": null, "net_spin_μB": 1, "structure": "One Sn lies on a 4-fold site of Ge, with 4 Si at 2.55 to 2.76 Å. One F lies between the sites, with 1 Si at 1.73 Å. Those two atoms are 4.49 Å apart. Its largest moments, in μB, are 0.20 on Sn and 0.10 on Si.", "energy_eV": {"HSE06": -2538.659}, "of_which_Kumagai_Oba_correction_eV": 0}, {"method": "HSE06, with r²SCAN's change to the finer mesh in its energy", "charge": -1, "stable_for_fermi_levels_eV": [0.38, 1.1], "net_spin_μB": 0, "structure": "One F lies between the sites, with 1 Si at 1.79 Å. One Sn lies on a 4-fold site of Ge, with 4 Si at 2.55 to 2.63 Å. Those two atoms are 4.43 Å apart.", "energy_eV": {"HSE06": -2538.541}, "of_which_Kumagai_Oba_correction_eV": 0.048, "nearest_atoms": ["F -1.28 1.28 -1.28", "Sn 1.28 -1.28 1.28", "Si -0.24 0.24 -0.24", "Si -2.80 -0.03 -2.80", "Si -2.80 2.80 0.03", "Si 0.03 2.80 -2.80", "Si 2.82 0.06 2.82", "Si 2.82 -2.82 -0.06", "Si -0.06 -2.82 2.82", "Ge -1.43 -1.47 -1.43", "Ge -1.43 1.43 1.47", "Ge 1.47 1.43 -1.43", "Ge -4.17 1.38 -1.38", "Ge -1.38 1.38 -4.17", "Ge -1.38 4.17 -1.38"], "next_state_found": {"method": "HSE06, with r²SCAN's change to the finer mesh in its energy", "higher_by_eV": {"HSE06": 0.16}, "net_spin_μB": 0, "structure": "One F lies between the sites, with 3 Si at 1.91 to 2.48 Å. One Sn lies on a 4-fold site of Ge, with 4 Si at 2.52 to 2.55 Å and 1 F at 2.81 Å. Those two atoms are 2.81 Å apart."}}], "search": {"charges_tried": [-3, -2, -1, 0, 1, 2, 3], "r2SCAN_relaxations_in_the_small_cell": 338, "r2SCAN_relaxations_in_the_main_cell": 21, "HSE06_relaxations": 10}, "host_crystal": {"lattice": "relaxed in r²SCAN", "primitive_cell_Å": ["2.7725 -2.7725 0.0000", "-2.7725 0.0000 -2.7724", "2.7725 2.7725 0.0000"], "atoms_Å": ["Ge 2.7725 2.7725 0.0000", "Si 1.3863 -1.3863 -1.3862"], "static_permittivity_in_r2SCAN_xx_yy_zz": [13.0, 13.0, 13.0], "supercells": {"small": {"atoms": 64, "nearest_image_Å": 11.1}, "main": {"atoms": 216, "nearest_image_Å": 16.6, "matrix": [[3, 6, 3], [3, 0, 3], [3, 0, -3]], "k_point": [0.23, -0.23, -0.25]}, "large": {"atoms": 512, "nearest_image_Å": 22.2}}}, "notes_on_the_results": {"notes_with_values_in_HSE06_unless_they_name_another_method": ["Sn_Ge–F_i(0) is at one k-point alone, with no change to the finer mesh.", "Sn_Ge(0) is metastable: in r²SCAN the same atoms are 0.19 eV lower as another defect, which isn't counted and wasn't itself searched. There: One Si lies on a 4-fold site of Ge, with 3 Si at 2.35 Å and 1 Sn at 2.54 Å. One Sn lies on a 4-fold site of Si, with 1 Si at 2.54 Å and 3 Ge at 2.58 Å. Those two atoms are 2.54 Å apart.", "F_i(+1) is metastable: in r²SCAN the same atoms are 0.20 eV lower as another defect, which isn't counted and wasn't itself searched. There: One Si lies 0.56 Å from a 4-fold site of Ge, with 1 F at 1.76 Å, 2 Si at 2.33 Å and 1 Ge at 2.37 Å. One F lies between the sites, with 2 Si at 1.75 to 1.76 Å. One Ge lies on a 4-fold site of Si, with 1 Si at 2.37 Å and 3 Ge at 2.43 to 2.45 Å.", "In r²SCAN, at some Fermi levels, the atoms of F_i are lower as another defect of charge +1, which isn't counted. There: One Si lies 0.56 Å from a 4-fold site of Ge, with 1 F at 1.76 Å, 2 Si at 2.33 Å and 1 Ge at 2.37 Å. One F lies between the sites, with 2 Si at 1.75 to 1.76 Å. One Ge lies on a 4-fold site of Si, with 1 Si at 2.37 Å and 3 Ge at 2.43 to 2.45 Å."]}, "run_times": ["search of many r²SCAN relaxations, four at a time, in the small cell, 10 runs (64 to 65 atoms): 742 to 1,422 s each on 16 vCPUs (AMD EPYC).", "r²SCAN relaxation, in the main cell, 22 runs: 5 to 12 s each on one H100.", "HSE06 band edges, in the primitive cell (2 atoms): 12 s on 32 vCPUs (AMD EPYC).", "r²SCAN band edges, in the primitive cell, 2 runs (2 atoms): 7 to 19 s each on 32 vCPUs (AMD EPYC).", "HSE06 relaxation, in the main cell, 11 runs: 10 to 30 s each on one H100.", "r²SCAN single point, in the main cell on 2×2×2 k-points, 14 runs: 7 to 14 s each on one H100.", "r²SCAN single point, in the main cell, 7 runs: 4 to 6 s each on one H100.", "r²SCAN relaxation, in the large cell, 3 runs: 13 to 19 s each on one H100."]}